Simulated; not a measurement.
{"property": "migration barrier of a dopant or an impurity", "host": "MgO", "host_structure": "rock-salt", "guest": "He", "defect": "interstitial He", "charge": 0, "unpaired_electrons": 0, "choice_of_charge": "Only this charge was tried. It needn't be the stable one at a given Fermi level.", "definition": "The highest point of the lowest path that was found on which the guest can travel without end in at least one direction, counted from the defect's lowest form (a form is a relaxed local minimum), at a fixed charge and spin. As for diffusion in equilibrium, the path needn't pass through that form, though a guest that starts there has to get out of it first. The guest may take a host atom's site while that atom stays beside it (within 3.3 Å for the lowest form, unless the path has a lower one, and about 4.7 Å on the way, or 0.3 Å more in the larger cell). It leaves out the energy to form the defect, and any trapping at others.", "method": "Plane-wave PAW DFT in our DFT code, on the host's r²SCAN lattice, with the supercell fixed and all atoms free. Forms were relaxed from many starts and joined by climbing-image elastic bands, in r²SCAN at 420 eV, in 128 sites with one mean-value k-point. The search then went on from its low forms and hops in 250 sites with the Γ point. In all it took 37 relaxations and 13 bands in r²SCAN. r²SCAN's barrier is from single points on the deciding structures, at 520 eV with one mean-value k-point. HSE06's adds to each of those the change from r²SCAN to HSE06 in the 128-site cell, where both relaxed the forms and the bands. HSE06 had no search of its own. The barrier has no spin polarisation. Single points at 420 eV, with the searches' k-points, then tested the lowest form and the highest saddle against r²SCAN's triplet and, if that lay under 2.5 eV above, against a start with opposite spins. Warnings about magnetism can come from those. There is no zero-point, thermal, spin–orbit or added dispersion term.", "known_errors": "Against measured barriers of interstitials, r²SCAN missed 13 in covalent semiconductors, mostly silicon, by 0.11 eV on average (at worst 0.75 too low); 5 of H, Li and He in TiO₂, SnO₂ and In₂O₃ by 0.42 eV on average (at worst 1.15 too low); and 10 loosely measured ones, most in nitrides, by 0.43 eV on average (at worst 1.15 too low). HSE06 did about as well. None was of a halogen or in HfO₂, ZrO₂ or Al₂O₃, and a measured barrier can include trapping or be along a harder direction. The search can miss a lower form or path. A second one, with other random starts and twice the effort, moved 3 of 97 barriers by over 0.1 eV. VASP, on the same structures, came within 0.02 eV of 18 r²SCAN barriers of closed-shell defects in hosts with a gap, on average, and 0.11 at worst.", "migration_barrier_eV": {"r2SCAN": 0.79, "HSE06": 0.75}, "r2SCAN_barrier_is_for_travel": "in all three dimensions", "directions": {"about": "These are r²SCAN's as relaxed, and those by extent count from form A. Directions and planes are in the conventional cell, and stand for their equivalents, which together may span more dimensions than one path does. All but the lowest had a lighter search, and so are upper bounds.", "r2SCAN_barriers_by_extent_of_travel_eV": {"in all three dimensions": 0.79}}, "path": {"about": "Structures and energies here are r²SCAN's as relaxed, before the final single points, and energies count from form A. A letter stands for all of a form's copies by symmetry, and a hop may be taken either way. Up to five of the lowest forms are listed, with those on the path. Other atoms than those named may lie well off their sites.", "forms": {"A": {"r2SCAN_energy_eV": 0.0, "is": "He between the sites. Nearest to the guest are 4 Mg at 1.90 Å and 4 O at 1.93 Å."}}, "hops": [{"hop": 1, "between": ["A", "A"], "largest_moves": "He by 2.1 Å", "r2SCAN_energies_along_it_eV": [0.0, 0.36, 0.79, 0.58, 0.15, 0.0], "is_the_highest": true}], "a_sequence_of_hops_that_repeats": [1], "at_the_highest_saddle": "Nearest to the guest are 2 Mg at 1.71 Å and 2 O at 1.82 Å."}, "r2SCAN_as_relaxed_by_sites_in_the_supercell_eV": {"128": 0.8, "250": 0.79, "128, for the larger cell's form and saddle": 0.8}, "structures": {"about": "The cells are the host's r²SCAN ones. The atoms are those within 4.5 Å of the guest, in Å from it, as r²SCAN relaxed them. The saddle needn't lie beside the lowest form.", "space_group": "Fm-3m (225)", "conventional_cell_ang": [[4.204, 0.0, 0.0], [0.0, 4.204, 0.0], [0.0, 0.0, 4.204]], "supercell_ang": [[0.0, 10.511, 10.511], [10.511, 0.0, 10.511], [10.511, 10.511, 0.0]], "lowest_form": ["He 0.00 0.00 0.00", "Mg 1.09 1.10 1.10", "Mg 1.09 -1.10 -1.10", "Mg -1.10 -1.10 1.10", "Mg -1.10 1.10 -1.10", "O 1.11 -1.11 1.12", "O 1.11 1.12 -1.12", "O -1.12 -1.11 -1.11", "O -1.12 1.11 1.11", "O 3.16 -1.05 -1.06", "O 3.16 1.06 1.06", "O 1.05 -3.16 -1.06", "O 1.05 -1.05 -3.16", "O 1.05 1.06 3.16", "O 1.05 3.16 1.06", "O -1.06 -3.16 1.06", "O -1.06 -1.05 3.16", "O -1.06 1.06 -3.16", "O -1.06 3.16 -1.06", "O -3.16 -1.05 1.06", "O -3.16 1.06 -1.06", "Mg 3.16 -1.06 1.06", "Mg 3.16 1.06 -1.06", "Mg 1.06 -3.16 1.06", "Mg 1.06 -1.06 3.16", "Mg 1.06 1.06 -3.16", "Mg 1.06 3.16 -1.06", "Mg -1.06 -3.16 -1.06", "Mg -1.06 -1.06 -3.16", "Mg -1.06 1.06 3.16", "Mg -1.06 3.16 1.06", "Mg -3.16 -1.06 -1.06", "Mg -3.16 1.06 1.06"], "highest_saddle": ["He 0.00 0.00 0.00", "Mg 0.00 1.21 -1.21", "Mg 0.00 -1.21 1.21", "O 0.00 1.29 1.29", "O 0.00 -1.29 -1.29", "O -2.03 1.05 -1.05", "O 2.03 1.05 -1.05", "O -2.03 -1.05 1.05", "O 2.03 -1.05 1.05", "Mg -2.05 1.09 1.09", "Mg -2.05 -1.09 -1.09", "Mg 2.05 1.09 1.09", "Mg 2.05 -1.09 -1.09", "O 0.00 3.20 -1.07", "O 0.00 1.07 -3.20", "O 0.00 -1.07 3.20", "O 0.00 -3.20 1.07", "Mg 0.00 3.22 1.10", "Mg 0.00 -1.10 -3.22", "Mg 0.00 1.10 3.22", "Mg 0.00 -3.22 -1.10", "Mg -2.10 3.18 -1.04", "Mg -2.10 1.04 -3.18", "Mg 2.10 3.18 -1.04", "Mg 2.10 1.04 -3.18", "Mg -2.10 -1.04 3.18", "Mg 2.10 -1.04 3.18", "Mg -2.10 -3.18 1.04", "Mg 2.10 -3.18 1.04", "O -2.11 3.19 1.06", "O 2.12 3.19 1.06", "O -2.11 -1.06 -3.19", "O 2.12 -1.06 -3.19", "O -2.11 1.06 3.19", "O 2.12 1.06 3.19", "O -2.11 -3.19 -1.06", "O 2.12 -3.19 -1.06", "Mg -4.17 1.04 -1.04", "Mg 4.17 1.04 -1.04", "Mg -4.17 -1.04 1.04", "Mg 4.17 -1.04 1.04", "O -4.17 1.05 1.05", "O -4.17 -1.05 -1.05", "O 4.17 1.05 1.05", "O 4.17 -1.05 -1.05"]}, "warnings_in_any_run_including_those_set_aside": {"cutoff_below_recommended": "The cutoff of 420 eV is below the recommended 700 eV.", "lost_moment": "An atom or the cell lost its initial magnetic moment."}, "run_times": ["a first look at one charge, with several r²SCAN relaxations side by side, in our DFT code (129 atoms): 139 s on 16 vCPUs (AMD EPYC).", "a stretch of the search, which is many r²SCAN relaxations and elastic bands, in our DFT code, 2 runs (129 to 251 atoms): 616 to 1,447 s each on 16 vCPUs (AMD EPYC).", "r²SCAN single point, in our DFT code, 2 runs (129 atoms): 25 to 27 s each on 16 vCPUs (AMD EPYC).", "r²SCAN single point, at the higher cutoff and on the finer mesh, in our DFT code, 2 runs (251 atoms): 53 to 62 s each on 16 vCPUs (AMD EPYC).", "relaxations in r²SCAN and then in HSE06, in our DFT code (129 atoms): 237 s on 16 vCPUs (AMD EPYC).", "elastic bands in r²SCAN and then in HSE06, with their ends' relaxations, in our DFT code (129 atoms): 504 s on 16 vCPUs (AMD EPYC).", "HSE06 single point, in our DFT code (129 atoms): 233 s on 16 vCPUs (AMD EPYC).", "r²SCAN single points that test a closed shell against spin-polarised states, in our DFT code, 3 runs (129 to 251 atoms): 64 to 164 s each on 16 vCPUs (AMD EPYC)."]}